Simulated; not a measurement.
{"formula": "AgBiOTe", "space_group": "P4/nmm", "property": "lattice thermal conductivity", "of": {"temperature_K": 300}, "method": {"name": "the phonons' Boltzmann equation with three-phonon, four-phonon and isotope scattering, and wave-like tunnelling between branches, on forces from r²SCAN", "program": "The DFT code, phono3py 4.13 and FourPhonon 1.3, with our own scripts for the force constants", "known_error": "In our tests near 300 K, some in PBEsol, crystals that were too anharmonic for this method or had imaginary modes came out at 0.3 to 4 times the measured value."}, "notes": ["The crystal is taken as perfectly ordered, and any mixing of its elements on one kind of site, as in a solid solution, would usually lower the conductivity, and greatly if their masses differ widely.", "Wavevectors q are in the reciprocal axes of the conventional cell.", "The vibrations are calculated without spin–orbit coupling, which can shift them with such heavy atoms.", "The remaining notes are on the crystal's structure and ground state.", "The ground state's two gaps alone don't show whether spin–orbit coupling has inverted the bands.", "r²SCAN puts Cu's and Ag's filled d levels too high, so such a compound's gap is typically 0.6 to 1.1 eV too narrow, and can close.", "With spin–orbit coupling a gap in r²SCAN is usually too narrow, unless the bands are inverted, so it needn't be nearer the real one than the gap without."], "caution": "Some of these results are doubtful; see the notes after them.", "values": {"conductivity_W_per_m_K": null}, "structure": {"origin_choice": 2, "cell": {"a": 4.094, "c": 10.139}, "sites": [["Ag", "2a", 0.75, 0.25, 0], ["Bi", "2c", 0.25, 0.25, 0.3823], ["O", "2b", 0.75, 0.25, 0.5], ["Te", "2c", 0.25, 0.25, 0.7968]], "relaxed_in": "r²SCAN", "starting_structure": "a calculated one, made by putting other elements into a structure from the Materials Project or the Crystallography Open Database and relaxing it with the learned potential PET-OMat"}, "ground_state": {"method": "r²SCAN", "program": "dft", "energy_above_hull_meV_per_atom": 13, "magnetic_order": "none"}, "notes_on_the_results": {"notes": ["The conductivity isn't settled, since at 300 K the calculated widths of its phonons are on average 15.0% of their frequencies, and we trust this perturbation theory only up to 8%. The fitted force constants give no imaginary phonon.", "The solution itself came to 0.61 W/(m K), as a mean over directions. That and the figures below may be far off, and count as no values. In our tests, crystals that were too anharmonic mostly came out at 0.4 to 0.9 times their measured conductivities, but CuI at 4 times. The force constants were fitted to the forces in 90 randomly displaced supercells, with Born charges found by perturbation theory with r²SCAN.", "By direction, the solution came to 0.76 W/(m K) in the plane of a and b, and 0.30 along c.", "The heat capacity is 1.85 MJ/(m³ K). In displacements as large as classical thermal motion's, the cubic forces are 22% of the harmonic ones. The strongest bonds set that figure, which says little of a loosely held atom. Over all the modes, most of which carry little heat, the phonons' widths are on average 15.0% of their frequencies. Four-phonon collisions make 28% of the scattering of those that carry the heat.", "Half of the heat is carried by phonons below 57 cm⁻¹, and nine tenths below 254, in a spectrum that reaches 444 and whose widest gap runs from 151 to 191. Half is carried by free paths of over 0.92 nm, in modes that hold 9.7% of the heat capacity. Half is carried by phonons that are faster than 1.5 km/s, and half by those that live longer than 0.84 ps. These medians follow whichever modes still carry the heat, so more scattering can raise them. Those figures are of the mean over directions. In the worst one, half of the heat is carried by modes that hold 0.15% of the heat capacity, and the carriers' velocities have a median component that way of 1.3 km/s, and their lifetimes a median of 3.5 ps. In the best, those are 6.5%, 1.1 km/s and 0.75 ps.", "By frequency, in steps of 50 cm⁻¹ from zero, the shares of the heat are 44, 29, 9, 0, 7, 5 and 3%, with 2% above 350. By branch, counted from the lowest at each wavevector, the first 6 carry 8, 15, 10, 10, 5 and 4%, and the other 18 together 48%.", "These are the 8 modes with the largest shares of the heat on this mesh of 1,125 wavevectors, each with its number of equivalent wavevectors, its frequency, speed and lifetime, and their joint share: branch 3 at q = (0, 0, 1/5), ×2, 23 cm⁻¹, 3.3 km/s, 12 ps, 3.2%; branch 2 at q = (1/15, 1/15, 1/5), ×8, 19 cm⁻¹, 1.7 km/s, 12 ps, 2.3%; branch 2 at q = (1/15, 0, 1/5), ×8, 16 cm⁻¹, 1.8 km/s, 8.7 ps, 2.0%; branch 4 at q = (1/15, 1/15, 0), ×4, 28 cm⁻¹, 3.5 km/s, 4.5 ps, 1.9%; branch 1 at q = (1/15, 0, 0), ×4, 9 cm⁻¹, 1.7 km/s, 16 ps, 1.8%; branch 2 at q = (1/15, 0, 0), ×4, 11 cm⁻¹, 1.9 km/s, 11 ps, 1.6%; branch 3 at q = (1/15, 0, 0), ×4, 20 cm⁻¹, 3.6 km/s, 2.9 ps, 1.5%; branch 4 at q = (1/15, 0, 1/5), ×8, 27 cm⁻¹, 2.8 km/s, 2.3 ps, 1.4%. The modes nearest Γ also stand for the longer waves that the mesh misses, so their shares, and those of the lowest frequencies, depend on the mesh. The four-phonon rates are sampled at random, so the lifetime and share of a mode that is scattered mostly that way can be far off.", "It would be 31% higher without four-phonon scattering, the same with one isotope of each element, and 1% lower by relaxation times, which treat every collision as resisting the flow. Tunnelling between modes gives 38% of it, or 0.23 W/(m K), which is left out of the shares of the heat above. Our own correction for the longest sound waves, which phono3py's mesh samples poorly, gives 4% of the conductivity. In grains of 100 nm, whose walls scatter every phonon, it is 0.59 W/(m K), or 97% as much. That includes 0.23 W/(m K) of tunnelling, which was calculated again with the walls' scattering added to the modes' widths. Of the heat in those grains, tunnelling aside, half is carried below 59 cm⁻¹ and nine tenths below 262, and the lowest three branches carry 31%. With tunnelling, the conductivity within such a grain is 0.75 W/(m K) along a, 0.75 along b and 0.28 along c. Tunnelling isn't calculated again for the mean values without four-phonon scattering and with one isotope of each element, but is held at 0.23 W/(m K).", "By the fitted force constants, the lowest optical mode at Γ is 18 cm⁻¹, moving the atoms mostly perpendicular to c, with 52% of its kinetic energy on Bi and 38% on Te; and the lowest mode of the waves that double the cell, at Z, is 13 cm⁻¹, moving the atoms mostly perpendicular to c, with 98% of its kinetic energy on Bi. Under 40 cm⁻¹ the fit can be off by tens of cm⁻¹, and can hide a weak instability. A mode can be low because its atoms are heavy, so these shares needn't show which atom is held most loosely.", "At 300 K its phonons are strongly damped. Heat then also shifts their frequencies, which is left out, and can change the value by a third or more.", "A separate calculation of its harmonic spectrum, by frozen waves, found no imaginary mode at its own wavevectors."]}, "run_times": {"this_property": ["Drawing of randomly displaced supercells: 1 s on 4 vCPUs (AMD EPYC).", "r²SCAN single point, 94 runs: from 11 s (24 atoms, 36 k-points) to 67 s (40 atoms, 4×4×4 k-mesh) on 16 vCPUs, summing to 44 min.", "r²SCAN DFPT permittivity and Born charges with their ground state (8 atoms, 256 k-points, 1,280-point k-mesh for the density and further k-points of its own for the field's response): 46 s on 16 vCPUs (AMD EPYC).", "phono3py and FourPhonon, phonon Boltzmann transport with three-phonon scattering and randomly sampled four-phonon processes, after a fit of force constants to given forces (8 atoms, 1,125 three-phonon q-points): 2.2 min on 16 vCPUs (AMD EPYC).", "Together these used 12 vCPU-hours."]}}